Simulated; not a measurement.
{"step": "HCl* → Cl* + H*", "covered_by": "Cl*, 4 in the cell, or 3.5 a nm²", "face": "NiSi(111)", "about": "Part of a network of reactions for the thermal atomic layer deposition of NiSi on itself. The slab was cut from the crystal at rev-vdW-DF2's lattice (a = 5.156, b = 3.364, c = 5.600 Å), and is 8.2 Å thick, with its lowest 57% of atoms held and Ni and Si outermost. In rev-vdW-DF2 it had the lowest surface energy, by only 1 to 3%, of 39 endings of 9 low-index faces that aren't polar, each in its smallest cell, at chemical potentials midway between those of the film's equilibria with its two neighbouring solids. In rev-vdW-DF2's tests of this slab with Cl, CO and an adatom, a finer k-mesh than the energies' moved an energy of adsorption by up to 0.01 eV (0.8%), a wider cell (where the site was the same) by 0.009 eV (0.7%), and more held layers by 0.03 eV (2.3%), where the percentages are of those energies' mean size.", "method": "Plane-wave PAW DFT in our DFT code. rev-vdW-DF2 made the structures and vibrations, from starts that learned potentials proposed, and r²SCAN+rVV10, optB88-vdW and RPBE are single points on those structures. optB88-vdW is close kin to rev-vdW-DF2, so their agreement shows little. RPBE has no dispersion, so it binds large fragments too weakly, to the slab and to each other. A star marks what is adsorbed. Energies are electronic, with no zero-point energy unless they say so. PET-MAD ran with D3 dispersion. The slab is Ni42Si48, with its lowest 51 atoms held, in a cell of 1.16 nm² by 25 Å, with a dipole correction. Its k-mesh is 2×2 shifted for structures and 3×3 shifted for energies, which are extrapolated from a Gaussian smearing of 0.2 eV. Each energy had a search for lower electronic states. rev-vdW-DF2's also tested for a magnet, and the other methods have spin only where it found one. In a bond or a structure the slab's atoms are marked (s) and the layer's (l), and z is from the slab's highest atom under the layer alone. Atoms count as bonded within 1.22 times the sum of their covalent radii plus 0.1 Å, and hollows of different stacking aren't told apart. Wavenumbers are with the slab held still, so by the reduced mass the stretch of a bond to one of its atoms is too low, by up to about half where that atom is much the lighter. The layer is held still too, so the stretch of a heavy atom's bond to one of its light atoms can be several times too low. The layer's copies are spectators, and whatever the equation names is added to them. Every structure has that same count, which stay whole on the slab but are arranged anew, and its energy is taken against the layer alone, as its own search arranged it, which needn't be the lowest way. What is added can squeeze the spectators into the rest of a small cell, which can cost more than on a wide face at this coverage. Only a metal atom that is added, bare or in a complex, may bond to spectators, and not if one of its ligands is their like. Any other bond to one counts as another species, and so as another step. Whether such a layer would form, or last at a process's temperature, isn't tested here. Each reactant and product is at its lowest found, in a cell of its own with the whole layer.", "the_layer_alone_in_rev-vdW-DF2": {"copies_by_their_bonds": {"Cl to 1 Si": 4}}, "search": "The learned potential PET-MAD began 18 scans and 40 guesses with the bonds half made, tried tops in 112 further arrangements of the spectators, and refined the lowest. DFT tried 3 of its lowest paths, and a lower one may exist. Moves between sites, of the spectators too, are taken to be faster than the step.", "known_errors": ["Against 15 barriers of small molecules on Ru, Rh, Ir and NiAl, derived from measurements (three are those of functionals that match molecular beams, one of them RPBE), the mean absolute error was 0.41 eV (46% of the mean size) in rev-vdW-DF2, 0.50 (55%) in r²SCAN+rVV10, 0.35 (39%) in optB88-vdW and 0.16 (18%) in RPBE. On average rev-vdW-DF2 put the 7 from the gas 0.56 eV (77%) too low, the 5 splittings on the surface 0.29 eV (31%) too low and the 3 recombinations 0.28 eV (22%) too high. In rev-vdW-DF2, 29 differences between them of over 0.2 eV (0.87 on average) were 58% off, and 86% had the right sign. So rev-vdW-DF2 missed our pass mark (0.2 eV and 25%, with differences under 50% off and 85% right in sign). RPBE met it. Trends between faces are barely tested. No measured case had a halogen, a precursor or a large ligand, or was on Mo or a silicide.", "That check is of clean faces. Among spectators only two values were checked, water's binding among O on Ru and CO's barrier to burning among O on Rh (with 0.44 of a layer, against the measured 0.5), and the mean absolute error was 0.18 eV (20% of the mean size) in rev-vdW-DF2, 0.33 (37%) in r²SCAN+rVV10, 0.18 (21%) in optB88-vdW and 0.27 (30%) in RPBE. These are too few for a pass.", "A lower arrangement may exist. A fragment that is no step's reactant has seldom had such a start.", "Of 161 random states and tops on covered faces, a search twice as long from another seed found one lower by over 0.1 eV for 29 (18%), by 1.12 eV at most, and only a higher one for 25. It found one for 1 of the 2 that had none.", "In 14 random cases with no spin in the narrower cells, VASP's r²SCAN+rVV10 gave the saddles' heights over their two ends within 0.008 eV of this program's on average (1.0% of their mean size), and 0.04 eV at worst."], "outcome": "The top is a saddle that was converged on DFT's forces, with a negative curvature along its mode. DFT relaxations from its two sides gave the structures before and after it. Those could stop at 0.05 eV/Å, so either may be a shelf and no true minimum.", "top_above_the_reactants_eV": {"covered": {"rev-vdW-DF2": 0.33, "r²SCAN+rVV10": 0.35, "optB88-vdW": 0.36, "RPBE": 0.49, "range": "0.16 eV, 42% of their mean size (0.03 eV without RPBE)"}, "clean": {"rev-vdW-DF2": 0.06, "r²SCAN+rVV10": 0.01, "optB88-vdW": 0.1, "RPBE": 0.14}}, "top_above_the_free_molecule_eV": {"covered": {"rev-vdW-DF2": 0.06, "r²SCAN+rVV10": 0.07, "optB88-vdW": 0.04, "RPBE": 0.6, "range": "0.56 eV, 291% of their mean size (0.03 eV without RPBE)", "signs": "agree"}, "clean": {"rev-vdW-DF2": -0.22, "r²SCAN+rVV10": -0.28, "optB88-vdW": -0.21, "RPBE": 0.18}}, "top_above_the_products_eV": {"covered": {"rev-vdW-DF2": 1.19, "r²SCAN+rVV10": 1.45, "optB88-vdW": 1.22, "RPBE": 1.15, "range": "0.30 eV, 24% of their mean size (0.26 eV without RPBE)"}, "clean": {"rev-vdW-DF2": 1.94, "r²SCAN+rVV10": 2.17, "optB88-vdW": 2.02, "RPBE": 1.96}}, "reaction_energy_eV": {"covered": {"rev-vdW-DF2": -0.86, "r²SCAN+rVV10": -1.1, "optB88-vdW": -0.86, "RPBE": -0.66, "range": "0.44 eV, 51% of their mean size (0.24 eV without RPBE)", "signs": "agree"}, "clean": {"rev-vdW-DF2": -1.89, "r²SCAN+rVV10": -2.16, "optB88-vdW": -1.92, "RPBE": -1.82}}, "rise_of_the_top_from_the_clean_face_eV": {"rev-vdW-DF2": 0.28, "r²SCAN+rVV10": 0.35, "optB88-vdW": 0.25, "RPBE": 0.42, "range": "0.17 eV, 52% of their mean size (0.10 eV without RPBE)", "signs": "agree"}, "rates": {"about": "By transition-state theory, at kT/h over the highest in free energy of the top and the two sides, with no tunnelling, diffusion or count of equivalent paths. Where two fragments meet, a constant is per site, and is to be multiplied by both coverages. The adsorbate's atoms vibrate harmonically on a rigid slab, with imaginary modes and those under 50 cm⁻¹ raised to that, which understates the entropy of what is loosely bound. They leave out the layer's own vibrations and the entropy of its arrangements.", "°C": [200, 300, 400], "forward": {"rev-vdW-DF2_zero_point_change_to_the_top_eV": -0.1, "rev-vdW-DF2_prefactor_over_the_top_at_300_°C_per_s": "5.5e+11", "log10_rate_constant_per_s": {"rev-vdW-DF2": [9.2, 9.7, 10.0], "r²SCAN+rVV10": [9.0, 9.5, 9.8], "optB88-vdW": [8.9, 9.4, 9.8], "RPBE": [7.5, 8.2, 8.8], "range": [1.7, 1.5, 1.2], "range_without_RPBE": [0.3, 0.3, 0.2]}}, "backward": {"rev-vdW-DF2_zero_point_change_to_the_top_eV": -0.11, "rev-vdW-DF2_prefactor_over_the_top_at_300_°C_per_s": "8.5e+12", "log10_rate_constant_per_s": {"rev-vdW-DF2": [1.3, 3.4, 4.9], "r²SCAN+rVV10": [-1.4, 1.1, 2.9], "optB88-vdW": [1.0, 3.1, 4.7], "RPBE": [1.7, 3.7, 5.2], "range": [3.1, 2.6, 2.3], "range_without_RPBE": [2.7, 2.3, 2.0]}}, "from_the_gas": {"about": "Of an ideal gas that is trapped at every collision, and then either leaves or takes this step, on 15 sites a nm². It assumes a free way to where the path begins, which may be a ready hole in the layer, so the real chance may be orders of magnitude lower.", "collisions_per_site_and_s_at_10_Pa": [13000.0, 12000.0, 11000.0], "log10_chance_per_collision_if_the_way_in_is_free": {"rev-vdW-DF2": [-2.6, -2.5, -2.4], "r²SCAN+rVV10": [-2.7, -2.6, -2.5], "optB88-vdW": [-2.4, -2.4, -2.3], "RPBE": [-8.4, -7.3, -6.5], "range": [6.0, 4.9, 4.2], "range_without_RPBE": [0.3, 0.2, 0.2]}}}, "in_rev-vdW-DF2": {"apart": {"HCl*": "it lies clear of the slab", "Cl*": "Cl to 1 Si", "H*": "H to 1 Si"}, "along_the_path": {"before": {"eV_against_the_top_on_the_structures_mesh": -0.28, "parting_Cl1–H2_Å": 1.3, "bonded": "it lies clear of the slab"}, "top": {"eV_against_the_top_on_the_structures_mesh": 0.0, "parting_Cl1–H2_Å": 1.52, "bonded": "Cl to 1 Si; H to 1 Si"}, "after": {"eV_against_the_top_on_the_structures_mesh": -0.9, "parting_Cl1–H2_Å": 2.72, "bonded": "Cl to 1 Si; H to 1 Si"}}, "at_the_top": {"bonds_to_the_slab_Å": {"Cl1–Si(s)": [2.57], "H2–Si(s)": [1.88]}, "own_bonds_Å": {"Cl1–H2": 1.52}, "bader_charge_e": -0.28, "bader_charges_e": {"Cl1": -0.41, "H2": 0.13}, "work_function_eV": {"the_layer_alone": 5.4, "with_it": 5.49}, "wavenumbers_cm-1": "681i 91 132 271 560 850", "to_the_nearest_spectators_Å": ["Cl1–Cl(l) 3.45", "Cl1–Cl(l) 3.59", "H2–Cl(l) 3.82"], "structure_Å": "Cl1 0.00 0.00 2.06; H2 1.19 0.56 1.29; Si(s) -0.63 -0.35 -0.41; Si(s) 2.35 0.65 -0.19; Cl(l) 2.06 -2.76 2.05; Cl(l) -3.57 0.36 1.99; Cl(l) 3.40 3.59 2.00"}}, "notes": ["In RPBE the reactant lies above the free molecule at this structure, so barriers and rates from that state mean little there."], "run_times": ["a search for a fragment's layers with the learned potential PET-MAD (106 atoms): 2,197 s on 16 vCPUs (AMD EPYC).", "anneals by molecular dynamics, and relaxations with a learned potential, and not DFT (94 atoms): 143 s on one shared H100.", "relaxations with a learned potential, and not DFT (94 atoms): 1 s on one shared H100.", "rev-vdW-DF2 relaxation of a slab in our DFT code, 5 runs (94 atoms): 58 to 127 s each on 16 vCPUs (AMD EPYC, Intel Xeon).", "rev-vdW-DF2 single point on a slab in our DFT code, with a search for lower electronic states, 3 runs (94 to 96 atoms): 86 to 543 s each on 16 vCPUs (AMD EPYC, Intel Xeon).", "a search for a fragment's poses with the learned potential PET-MAD (92 atoms): 257 s on 16 vCPUs (AMD EPYC).", "a search for a step's saddles with the learned potential PET-MAD, 2 runs (92 to 96 atoms): 2,029 to 2,354 s each on 16 vCPUs (AMD EPYC).", "a search for a fragment's poses among spectators with the learned potential PET-MAD (96 atoms): 400 s on 16 vCPUs (Intel Xeon).", "rev-vdW-DF2 search for a saddle and its ends in our DFT code, with the learned potential PET-MAD choosing the steps (96 atoms): 477 s on 16 vCPUs (AMD EPYC).", "r²SCAN+rVV10 single point on a slab in our DFT code, with a search for lower electronic states, 2 runs (94 to 96 atoms): 123 to 178 s each on 16 vCPUs (AMD EPYC).", "optB88-vdW single point on a slab in our DFT code, with a search for lower electronic states, 2 runs (94 to 96 atoms): 81 to 105 s each on 16 vCPUs (AMD EPYC, Intel Xeon).", "RPBE single point on a slab in our DFT code, with a search for lower electronic states, 2 runs (94 to 96 atoms): 38 to 59 s each on 16 vCPUs (AMD EPYC).", "rev-vdW-DF2 force constants of an adsorbate by finite differences in our DFT code (96 atoms): 193 s on 16 vCPUs (AMD EPYC)."]}